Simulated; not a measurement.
{"formula": "Ba2MgBi2", "space_group": "Cmc2_1", "property": "point defect", "of": {"defect": "interstitial Mg"}, "method": {"name": "r²SCAN+rVV10 supercell at one k-point, searched from several starting structures in PBEsol, corrected for its size, and set against HSE06's band edges", "program": "VASP 6.6.1, with our DFT code for the band edges and the permittivity, and pydefect 0.10.1 for the correction"}, "notes": ["Charges from +2 to 0 were calculated, in a supercell of 50 atoms whose images lie 12.9 Å apart. There, at one mean-value k-point, away from Γ, VASP relaxed seven defect structures with PBEsol, and then, with r²SCAN+rVV10, the best at each charge that the defect held. A relaxation stops, often at its first step in the second functional, once it is predicted to gain under 4 meV more in the first or 8 meV in the second, and that gain is counted. One that runs out of steps may have up to 50 meV left. The size correction (after Kumagai and Oba) uses a static permittivity of 16.1 to 16.4 by axis.", "Only its likeliest places were calculated, so a lower one may have been missed. Only the nearest neighbours are listed, so longer bonds may be left out.", "The remaining notes are on the crystal's structure and ground state.", "The ground state's two gaps alone don't show whether spin–orbit coupling has inverted the bands.", "Without spin–orbit coupling, the gap in r²SCAN+rVV10 of a compound of Pb, Bi or Po can be far wider than the real one, as it is in PbTe and Bi₂Te₃.", "With spin–orbit coupling a gap in r²SCAN+rVV10 is usually too narrow, unless the bands are inverted, so it needn't be nearer the real one than the gap without."], "caution": "Some of these results are doubtful; see the notes after them.", "structure": {"cell": {"a": 4.996, "b": 18.659, "c": 8.538}, "sites": [["Ba", "4a", 0, 0.0325, 0], ["Ba", "4a", 0, 0.205, 0.3254], ["Mg", "4a", 0, 0.4076, 0.148], ["Bi", "4a", 0, 0.1686, 0.7278], ["Bi", "4a", 0, 0.4372, 0.7929]], "relaxed_in": "r²SCAN+rVV10", "starting_structure": "a calculated one from the Open Quantum Materials Database"}, "values": {"host_band_gap_eV": 0.95, "stable_charges": [2, 1, 0], "further_charges_may_be_stable": true, "transition_levels": [{"charges": "+2/+1", "above_valence_band_eV": 0.82, "below_conduction_band_eV": 0.13}, {"charges": "+1/0", "above_valence_band_eV": null, "below_conduction_band_eV": null}], "formation_energy_with_fermi_level_at_valence_band_top_eV": {"+2": -0.45, "+1": 0.37, "0": null}, "formation_energy_with_fermi_level_in_mid_gap_eV": 0.5, "growth_for_these_energies": {"favours_the_defect": "most", "chemical_potentials_from_elements_at_0_K_eV": {"Mg": 0.0}, "in_equilibrium_with": ["elemental Mg"]}, "opposite_growth": {"chemical_potentials_from_elements_at_0_K_eV": {"Mg": -0.68}, "in_equilibrium_with": ["solid BaMg₂Bi₂ from the Materials Project", "solid Ba₁₁Bi₁₀ (structure by analogy)"], "adds_to_formation_energy_eV": 0.68}, "unpaired_electrons": {"+2": 0, "+1": 1}}, "ground_state": {"method": "r²SCAN+rVV10", "program": "our DFT code", "energy_above_hull_meV_per_atom": 0, "magnetic_order": "none"}, "notes_on_the_results": {"notes": ["Aligned by the mean electrostatic potential, HSE06's valence-band top lies 0.16 eV below r²SCAN+rVV10's, and its conduction-band bottom level with r²SCAN+rVV10's, whose gap is 0.79 eV with the supercell's settings. These values leave out spin–orbit coupling, which narrows the ground state's gap by 0.42 eV. Unless it is said below, a deep level stays put while those edges move, so its depth changes by that edge's shift.", "The level (+1/0) isn't given: a further electron may well be held like the one before it, but this method can't show how deeply. It isn't known whether the defect can turn negative. At a charge of +1 the electron has a wide orbital made of the band's own states, so that electron's energy is counted from the conduction-band bottom, and moves with it from r²SCAN to HSE06.", "At a charge of +2, it has 4 Bi at 3.00 to 3.20 Å, 1 Ba at 3.47 Å and 1 Mg at 3.49 Å, and one Ba atom has moved 0.8 Å away from it. At a charge of +1, with one unpaired electron, it has 4 Bi at 3.03 to 3.33 Å, 1 Ba at 3.42 Å and 1 Mg at 3.43 Å, and one Ba atom has moved 0.7 Å away from it.", "These further numbers aren't settled. By r²SCAN+rVV10's own states, at +2, +1 and 0, (+1/0) lies 0.04 eV inside the conduction band. A carrier in a wide orbital is counted from its band edge there, and moves with it from r²SCAN to HSE06. The energy of so spread an electron depends on the cell. At its one k-point, the perfect crystal's lowest empty level lies 0.41 eV above the conduction-band bottom.", "These numbers aren't settled, and are only for information. With the Fermi level at the valence-band top, the formation energy came out at 1.32 eV or less at a charge of 0. A bound isn't a run's energy, but that of the next charge with a weakly bound carrier added.", "With the Fermi level less than 0.23 eV above the valence-band top its energy is below zero, so it would form until it had pushed the Fermi level back.", "Another form of this crystal is 3 meV per atom lower, so this one may be unstable to a distortion that this supercell can't hold."], "on_the_method": {"known_error": "This sort of defect wasn't checked systematically, but donors' levels deeper than 0.1 eV were 0.4 eV from measured ones on average, and anion vacancies' 0.6 eV; formation energies were 0.5 eV off for Schottky and Frenkel pairs, nearly all in halides, and a like calculation of neutral oxygen vacancies was 0.8 eV off."}}, "run_times": {"this_property": ["Our DFT code, r²SCAN single point, 2 runs (10 atoms): 17 s (24 k-points) and 34 s (144 k-points) on 4 vCPUs (AMD EPYC).", "Our DFT code, r²SCAN single point with band energies (10 atoms, 60 k-points, bands at 102 k-points): 25 s on 16 vCPUs (AMD EPYC).", "Our DFT code, r²SCAN single point with band energies (10 atoms, 60 k-points, bands at 11 k-points): 23 s on 4 vCPUs (AMD EPYC).", "Our DFT code, HSE06 single point with band energies (10 atoms, 48 k-points, bands at 2 k-points): 2.0 min on 32 vCPUs (AMD EPYC).", "Our DFT code, r²SCAN single point with band energies (10 atoms, 48 k-points, bands at 4 k-points): 14 s on 4 vCPUs (Intel Xeon).", "Our DFT code, r²SCAN DFPT Γ-point phonons, permittivity and Born charges with their ground state (10 atoms, 60 k-points, 540-point k-mesh for the density and further k-points of its own for the field's response): 3.2 min on 16 vCPUs (AMD EPYC).", "pydefect, finite-size charge corrections, 7 runs: 2 to 3 s each on 4 vCPUs (AMD EPYC), summing to 16 s.", "Its runs, timed or not, include those on the perfect crystal, and any on an element, but not those behind its hull of competing phases."]}}